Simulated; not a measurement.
{"material": "amorphous Al₃₉Zn₃₅In₂₆ oxide", "nominal_atomic_percent": {"Al": 16.77, "In": 11.18, "O": 56.99, "Zn": 15.05}, "how_its_cells_were_made": "The learned potential PET-MAD-S 1.6 cooled 6 melts of about 100 atoms (starting temperature 3100 to 3500 K) at 67 to 77 K/ps, with its pressure corrected to DFT's, to 45% of their starting temperature, and then to 300 K in a few ps. VASP, in r²SCAN+rVV10 without spin, then relaxed each glass's atoms and volume at 0 K. Springs kept the hot anions from pairing. So fast a quench leaves more disorder than a real glass has, and the composition may really crystallise or unmix.", "cell": "Number 5 of 6. One cell's values scatter about the glass's.", "atoms_in_the_cell": {"Al": 17, "In": 11, "O": 57, "Zn": 15}, "structure": {"method": "A learned potential's quench, last relaxed in r²SCAN+rVV10 by our DFT code.", "cubic_cell_side_angstrom": 10.728, "positions_angstrom": {"Al": [[2.72, 7.68, 7.27], [10.11, 8.11, 0.04], [9.26, 1.61, 8.02], [7.12, 7.81, 10.18], [9.5, 4.44, 4.21], [2.95, 9.33, 9.87], [1.92, 6.35, 10.1], [2.95, 4.58, 2.06], [5.44, 5.03, 0.53], [9.59, 1.32, 4.9], [3.02, 2.47, 7.55], [1.84, 0.45, 5.46], [1.69, 3.59, 10.42], [7.48, 9.91, 4.11], [9.14, 7.45, 7.96], [5.76, 3.14, 8.64], [9.89, 4.54, 9.01]], "In": [[3.86, 1.37, 10.66], [2.33, 5.04, 5.0], [8.25, 5.4, 1.22], [6.27, 8.25, 6.8], [6.46, 1.8, 6.05], [5.94, 5.12, 3.96], [6.48, 0.06, 9.13], [0.24, 9.6, 7.55], [6.4, 2.08, 2.6], [0.33, 0.64, 10.69], [2.33, 1.69, 2.74]], "O": [[10.18, 7.87, 3.42], [6.77, 9.45, 10.63], [2.97, 0.34, 4.14], [9.14, 5.74, 7.97], [2.63, 2.55, 9.26], [0.21, 2.68, 0.31], [10.64, 0.57, 8.57], [7.25, 9.32, 2.5], [4.69, 1.04, 1.91], [4.17, 8.49, 6.55], [4.62, 5.15, 2.09], [9.69, 8.18, 6.49], [0.19, 4.79, 5.13], [7.54, 8.07, 8.48], [4.37, 8.45, 3.02], [2.03, 7.08, 5.75], [8.59, 7.26, 0.26], [2.62, 5.08, 0.37], [9.1, 10.58, 4.1], [6.26, 0.45, 4.29], [10.27, 8.24, 9.05], [9.94, 9.71, 0.77], [2.14, 8.98, 8.32], [0.53, 1.62, 5.35], [0.79, 4.95, 9.51], [4.34, 10.29, 9.33], [7.16, 3.26, 7.58], [6.08, 10.51, 7.1], [10.05, 3.15, 7.96], [9.2, 2.72, 3.89], [7.15, 6.39, 2.8], [4.77, 2.45, 7.37], [2.89, 6.42, 8.47], [8.12, 1.51, 1.52], [7.19, 8.44, 5.01], [8.62, 1.26, 6.39], [0.66, 7.07, 0.54], [6.13, 3.12, 4.37], [5.79, 1.93, 9.93], [9.8, 4.96, 2.53], [3.06, 7.8, 10.7], [6.08, 6.19, 7.13], [6.01, 6.71, 0.26], [2.79, 2.84, 1.09], [2.68, 0.85, 6.92], [1.08, 9.65, 5.66], [8.7, 4.27, 10.27], [8.24, 1.16, 9.36], [0.46, 0.81, 2.32], [8.12, 5.29, 4.98], [2.25, 10.62, 0.13], [5.18, 4.51, 9.57], [2.32, 3.76, 6.66], [4.32, 5.82, 4.96], [6.67, 3.88, 1.23], [2.21, 6.13, 2.87], [2.52, 3.6, 3.49]], "Zn": [[4.09, 10.38, 7.32], [9.91, 2.39, 2.05], [3.18, 7.45, 1.81], [4.64, 5.78, 8.22], [3.81, 7.64, 4.7], [4.62, 10.39, 3.32], [7.65, 5.01, 6.9], [0.45, 3.36, 6.44], [0.35, 7.88, 5.14], [7.77, 2.61, 10.61], [8.03, 10.34, 1.08], [6.08, 7.86, 2.1], [10.34, 9.79, 2.81], [8.42, 7.16, 4.18], [0.37, 6.42, 2.37]]}}, "density": {"method": "The volume that VASP's r²SCAN+rVV10 gave after the learned potential's quench.", "known_error": "It was 4% from the measured density (root mean square) in 45 oxide glasses and dense films.", "g_per_cm3": 4.86}, "thermal_conductivity": {"method": "Calculated by the harmonic theory of Allen and Feldman, in r²SCAN+rVV10 without spin, by our plane-wave PAW DFT code. That relaxed the cell's atoms again at its volume, to 0.003 eV/Å, and found its force constants by perturbation theory, at 500 eV and Γ. They were interpolated to 4×4×4 wavevectors, with the long-ranged forces of the Born charges. A mode's diffusivity sums its couplings to the others by the heat flux, and we gave that sum's delta function a Gaussian's standard deviation of 1.2 meV, which is four spacings of the lower half of the modes. The modes have Bose–Einstein statistics, and the structure is frozen at every temperature. Anharmonicity, the long free paths of sound waves, any electrons' heat and a film's interfaces are left out.", "known_error": "It usually reads low, and it failed its check on films. For about 55 bulk oxide glasses at room temperature, it gave a median 0.8 of the measured value, and 0.65 to 1.1 for eight in ten. About a quarter of those were measured as diffusivities, which we multiplied by our own heat capacities. For 19 oxide and nitride films the median was 0.8 too, but that range was 0.5 to 1.6, and it predicted the changes between one laboratory's films no better than assuming none. In–Zn and In–Ga–Zn oxides read 0.45 to 0.75, and no oxide of Hf or Zr could be checked. Other temperatures are nearly unchecked, and the cold values can be much lower still, as Si₃N₄'s was at 100 K.", "at_300_k_w_per_m_k": 0.771, "along_x_y_and_z_at_300_k_w_per_m_k": [0.745, 0.786, 0.78], "by_temperature_w_per_m_k": {"100 K": 0.425, "150 K": 0.562, "200 K": 0.656, "250 K": 0.723, "300 K": 0.771, "400 K": 0.831, "500 K": 0.865, "600 K": 0.886}}, "dielectric_response": {"method": "Perturbation theory in r²SCAN+rVV10 by our DFT code, on a shifted 2×2×2 mesh, with the ions' part from the harmonic modes at Γ. One soft mode can dominate that part in a cell.", "known_error": "These weren't themselves checked against measurements. In 356 oxide cells both constants were a median 2% above those of a method in VASP, whose static constant erred by about 25% against measured oxides. That one was 1.6 to 1.8 times too high for five of nine films with much La or Zr, and only 0.4 to 0.6 of the four highest measured constants, those of Nb₂O₅, SrTa₂O₆, LaLuO₃ and a bismuth borate.", "electronic_dielectric_constant": 3.53, "static_dielectric_constant": 11.3, "mean_born_charges_e": {"Al": 2.69, "In": 3.13, "O": -1.95, "Zn": 2.07}}, "run_times": ["r²SCAN+rVV10 relaxation, perturbation theory with a field and Allen–Feldman sums in our DFT code (100 atoms): 430 s on 16 vCPUs (AMD EPYC)."]}